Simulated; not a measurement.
{"formula": "KTlCaCl6", "space_group": "P-31c", "property": "Bader charges", "method": {"name": "r²SCAN+rVV10, with Bader's analysis of the density", "program": "our DFT code", "known_error": "In our tests on over 100 crystals, our DFT code's and VASP's mean charges of an element differed by 0.01 e in the median, and by about 0.3 e at most, in perchlorates, where our DFT code's match a calculation with all the electrons."}, "notes": ["A Bader charge is not an oxidation state: in a salt it's usually smaller, and in an alloy it also counts how the atoms share the space.", "Our own script averages the atoms' charges, and gives any maximum of the density on a bond between two like atoms of a non-metal or metalloid to those atoms.", "The values leave out spin–orbit coupling.", "The remaining notes are on the crystal's structure and ground state.", "The gap of a halide in r²SCAN+rVV10 is typically 25 to 35% too narrow, by our tests."], "structure": {"cell": {"a": 6.934, "c": 13.007}, "sites": [["K", "2b", 0, 0, 0], ["Tl", "2c", "1/3", "2/3", 0.25], ["Ca", "2d", "2/3", "1/3", 0.25], ["Cl", "12i", 0.0137, 0.3751, 0.134]], "relaxed_in": "r²SCAN+rVV10", "starting_structure": "a calculated one from the Alexandria database"}, "values": {"mean_charges_e": {"K": 0.88, "Tl": 1.41, "Ca": 1.6, "Cl": -0.65}, "mean_basin_volumes_Å3": {"K": 21.7, "Tl": 17.6, "Ca": 13.2, "Cl": 35.3}}, "ground_state": {"method": "r²SCAN+rVV10", "program": "our DFT code", "energy_above_hull_meV_per_atom": 14, "magnetic_order": "none"}, "notes_on_the_results": {"notes": ["The basins leave out 2% of the cell, where the density is under 0.001 electrons per bohr³."]}, "run_times": {"this_property": ["Our DFT code, r²SCAN+rVV10 single point with Bader charges (18 atoms, 75 k-points): 36 s on 4 vCPUs (Intel Xeon)."]}}